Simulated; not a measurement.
{"formula": "CaTi2O5", "space_group": "Cmcm", "property": "Bader charges", "method": {"name": "r²SCAN, with Bader's analysis of the density", "program": "our DFT code", "known_error": "In our tests on over 100 crystals, our DFT code's and VASP's mean charges of an element differed by 0.01 e in the median, and by about 0.3 e at most, in perchlorates, where our DFT code's match a calculation with all the electrons."}, "notes": ["Sites are numbered by element in the order of the structure's list, and are given only where an element's atoms differ by 0.05 e or more.", "A Bader charge is not an oxidation state: in a salt it's usually smaller, and in an alloy it also counts how the atoms share the space.", "Our own script averages the atoms' charges, and gives any maximum of the density on a bond between two like atoms of a non-metal or metalloid to those atoms.", "The remaining notes are on the crystal's structure and ground state.", "In a wide-gap oxide of Ti, V, Nb, Ta, Mo or W, the gap in r²SCAN is typically 0 to 15% below the measured edge of absorption, by our tests."], "structure": {"cell": {"a": 3.682, "b": 10.386, "c": 10.536}, "sites": [["Ca", "4c", 0, 0.1997, 0.25], ["Ti", "8f", 0, 0.1238, 0.5665], ["O", "4c", 0, 0.8196, 0.25], ["O", "8f", 0, 0.0449, 0.105], ["O", "8f", 0, 0.3174, 0.0553]], "relaxed_in": "r²SCAN", "starting_structure": "a calculated one from the Open Quantum Materials Database"}, "values": {"mean_charges_e": {"Ca": 1.57, "Ti": 2.32, "O": -1.24}, "charges_of_unlike_sites_e": {"O1": -1.33, "O2": -1.18, "O3": -1.27}, "mean_basin_volumes_Å3": {"Ca": 11.7, "Ti": 7.3, "O": 14.8}}, "ground_state": {"method": "r²SCAN", "program": "our DFT code", "energy_above_hull_meV_per_atom": 74, "magnetic_order": "none"}, "notes_on_the_results": {"notes": ["The remaining notes are on the crystal's structure and ground state.", "The crystal lies 74 meV per atom above another structure of this formula, one built by analogy with a form of CaGe₂O₅, in space group Pbam."]}, "run_times": {"this_property": ["Our DFT code, r²SCAN single point with Bader charges (16 atoms, 180 k-points): 21 s on 4 vCPUs (AMD EPYC)."]}}